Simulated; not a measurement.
{"property": "binding of a point defect to a dislocation", "host": "ZnTe", "host_structure": "zinc-blende", "dislocation": "30° Shockley partial", "burgers_vector": "1/6⟨112⟩, 2.50 Å long", "line": "⟨110⟩", "glide_plane": "{111}", "core": "Te core", "form": "a bonding that the learned potential proposed", "defect": "P in place of Te", "series": ["Substitutes for Te, and its vacancy, at the 30° Shockley partial (Te core) in ZnTe, by defect", "P in place of Te at the dislocations of ZnTe, by dislocation"], "definition": "The defect's energy in the perfect crystal less that at its best place found at the core, each over the same cell without it, so that a positive value means attraction. The defect is defined by the atoms added and removed, and may take any shape. The main value has the Fermi level at the middle of each method's own gap, and on each side the charge that HSE06 makes stable there, among those found. The cores' own bands keep their filling.", "cell": "A periodic cell of 576 atoms, 17.3 Å long along the line, has two straight dislocations of opposite sign, joined by a ribbon of intrinsic stacking fault. Each lies 21 Å from the nearest other, and the cell was strained to cancel its mean stress, except along the line. The two cores are chemically unlike, and can carry opposite charges, which shifts each one's electrostatic potential. One dislocation takes the defect.", "method": "Plane-wave PAW DFT in our DFT code, at 0 K, with no vibrations or spin–orbit coupling. Every run has a cutoff of 330 eV (the middle of its fade, and below the program's default for many elements), with our DFT code's larger frozen core for Te, and Gaussian smearing of 0.01 eV. r²SCAN relaxed the structures, at its own lattice. The values in HSE06 and a dielectric-dependent r²SCAN hybrid (12.7% exact exchange, which is 1/ε∞ in r²SCAN) are single points on those. Each supercell's energy follows our DFT code's search for lower electronic states, magnetic ones included. The reference is a perfect supercell of 576 atoms with the same length along the line. Forces are under 0.02 eV/Å, at the k-point (¼, ¼, ¼). Charged cells have Kumagai and Oba's correction, with r²SCAN's static permittivity (a mean of 10.5), and the two cells are aligned by the potential at the atoms farthest from the cores. A charge counts only where our own test finds its carriers bound to the defect, and not spread through the cell or along a core. A carrier that only a hybrid's own relaxation would trap is missed.", "search": "At the core the learned potential PET-MAD made 68 relaxations, from unlike sites and from random leaps. At each charge of the main search another learned potential relaxed 47 starts. DFT relaxed 33 structures: the lowest of those and some sites picked for their strain or bonding, and at other charges its own lowest and some with a bond opened, and some for their likeness to the crystal's best. The perfect crystal was searched likewise, with 5 in DFT.", "known_errors": "This kind of calculation missed its small check against measurements. In Si, r²SCAN binds neutral O 44% and neutral B 90% more strongly than measured, and neutral Au 53% more weakly, though measurements average over sites. A weaker check of sites, mostly against images of nitride alloys, passed with 9 of 10: in eight cases in GaN, AlN and diamond (four from one experiment) r²SCAN puts the solute on the observed side of the core, as its size alone would, and in GaN it picks the dislocation that gathers more Al, but not the one that gathers more Mg. Binding energies in other hosts, and the charge levels, are unchecked. In 15 repeats, a cell with 1.8 times the atoms changed r²SCAN's binding by 0.025 eV (3%) on average, and by up to 0.08 eV (20%) for a charged dopant in GaAs. In 5, a longer line changed it by 0.016 eV (1%) on average. In 29 random cases, two searches from different seeds, one twice as wide and neither with exchanges of atoms, gave main values within 0.05 eV in 25. For a vacancy and an interstitial in SiC they differed by 0.6 and 0.7 eV (19 and 66%). In 6 cases the energy at some charge differed by over 0.1 eV, so the other charges and the levels are less sure. On 67 bindings in 14 semiconductors, r²SCAN in VASP differed by 0.024 eV (2%) on average, and at most by 0.18 eV (43%), for Cu in InP. That leaves out five in which VASP ended in another spin state, and those in which it gave no value. In 58 tests of r²SCAN, PBEsol and RPBE on small cells, these settings gave forces within 0.5% of those at 600 eV with the default cores.", "doubts": ["A charged defect's binding here includes the electrostatic potential of a charged line, which depends on the distance to the other core, and in a real crystal on its screening.", "Some of these results are doubtful; see the notes after them."], "charge": {"at_the_core": 1, "in_the_perfect_crystal": -1}, "binding_energy_eV": {"r²SCAN": -0.33, "HSE06": -0.06, "dielectric-dependent r²SCAN hybrid": -0.27}, "agreement": "All find repulsion. They span 0.27 eV, or 123% of their mean size.", "by_charge": {"+3": {"r²SCAN at the core": "3 Zn + 1 Te at 2.34–2.58 Å, 0.0 μB, but not stable while the clean core is neutral, so the core itself may hold these carriers", "r²SCAN in the perfect crystal": "not calculated"}, "+2": {"r²SCAN at the core": "3 Zn + 1 Te at 2.34–2.59 Å, 1.0 μB, but not stable while the clean core is neutral, so the core itself may hold these carriers", "r²SCAN in the perfect crystal": "not calculated"}, "+1": {"r²SCAN at the core": "3 Zn + 1 Te at 2.34–2.59 Å, 0.0 μB", "r²SCAN in the perfect crystal": "3 Zn + 1 Te at 2.32–2.61 Å, 0.0 μB, and metastable, as freeing carriers to a band gains 0.94 eV"}, "0": {"r²SCAN at the core": "4 Zn at 2.29–2.33 Å, 1.0 μB", "r²SCAN in the perfect crystal": "leaves holes in a band"}, "−1": {"r²SCAN at the core": "4 Zn at 2.31–2.33 Å, 0.0 μB", "r²SCAN in the perfect crystal": "4 Zn at 2.32 Å, 0.0 μB", "binding_eV": {"r²SCAN": -0.2, "HSE06": -0.22}}}, "charge_levels": {"about": "Transitions between the charges that count, in eV above the perfect crystal's valence edge, so with no shallow, hydrogen-like ones. HSE06 has only the charges that r²SCAN makes stable, or nearly so, in or near its gap, at the core or in the crystal. The core's are given only within the window in which the clean core stays neutral, as judged by the clean array's bands and by opening or forming a bond to trap two carriers, with like trials of one. Here it's narrowed by a deeper trap, which separate runs found by relaxing a guest's charged form without the guest.", "r²SCAN": {"crystal's_gap": 1.8, "in_the_perfect_crystal": "none found", "window": [0.48, 1.64], "at_the_core": {"+1/−1": 0.83}, "binding_eV_with_the_Fermi_level_at_the_window's_ends": [0.51, -0.2]}, "HSE06": {"crystal's_gap": 2.24, "in_the_perfect_crystal": "none found", "window": [0.8, 2.08], "at_the_core": {"+1/−1": 1.2}, "binding_eV_with_the_Fermi_level_at_the_window's_ends": [0.59, -0.22]}}, "by_place": {"about": "r²SCAN's binding at each unlike place that it relaxed, with the charge −1 there and in the perfect crystal.", "columns": ["x from the core's middle (Å)", "y", "the clean site's volume (% over the crystal's)", "nearest atoms", "binding (eV)"], "rows": [[-9.6, -11.0, 0.0, "4 Zn at 2.32 Å", 0.0, "between the dislocations"], [-4.6, -4.0, -1.8, "4 Zn at 2.31–2.33 Å", -0.2], [5.2, -0.4, -1.2, "4 Zn at 2.30–2.32 Å", -0.2], [-4.6, -4.0, -2.1, "4 Zn at 2.30–2.32 Å", -0.21], [5.2, -0.4, -1.2, "4 Zn at 2.29–2.33 Å", -0.23], [2.9, -4.0, -2.1, "4 Zn at 2.30–2.32 Å", -0.23], [-0.8, -4.0, -2.6, "4 Zn at 2.29–2.34 Å", -0.29], [-2.0, -0.4, -0.2, "4 Zn at 2.29–2.33 Å", -0.45], [1.4, -0.5, 9.6, "3 Zn at 2.26–2.27 Å", -0.99], [-1.9, -0.5, 8.0, "3 Zn at 2.26–2.28 Å", -1.0]]}, "structures_in_r²SCAN": {"about": "Of the main states. Atoms are given in Å from the guest, with z along the line, and at the core y normal to {111}. The crystal's nearest neighbours are 2.65 Å apart. A Löwdin charge depends on its basis, and suits only a comparison of the two places.", "clean_core": {"period_ang": 8.65, "in_8.65_ang_of_line": {"rings_of_3_4_5_or_7_atoms": {"4": 1}, "atoms_without_their_four_usual_neighbours": {"Te bonded to 3 Zn": 2}}, "shortest_and_longest_bonds_ang": {"Zn–Te": [2.56, 2.75]}, "least_and_greatest_bond_angle_deg": [84, 134]}, "at_the_core": {"ang_from_the_core's_middle": 2.2, "side": "the extra half-plane's (compressed)", "clean_site's_Voronoi_volume_percent_over_the_crystal's": 8.0, "clean_site's_neighbours": {"Zn": 3}, "electron's_potential_energy_at_the_clean_site_over_the_far_atoms'_eV": 0.98, "nearest_atoms": "3 Zn + 1 Te at 2.34–2.59 Å", "ang_off_its_site": 1.38, "host_atoms_that_moved_over_0.3_bonds": 1, "Lowdin_charge_e": -0.94, "moment_added_to_the_cell_muB": 0.0, "charge_correction_eV": 0.07, "atoms": ["P 0.00 0.00 0.00", "Zn 2.11 0.99 0.22", "Zn -0.01 -2.27 0.67", "Zn -1.99 1.01 0.91", "Te -0.07 0.04 -2.59", "Te -3.73 0.19 -0.93", "Te 1.31 -3.50 -1.29", "Zn -2.45 1.10 -3.02", "Te 3.66 0.15 -1.75", "Te 1.94 3.65 -0.21", "Zn -0.01 -2.56 -3.32", "Te 3.45 0.20 2.41", "Te -2.46 -3.32 1.02", "Te -1.89 3.66 1.59", "Te 1.11 -3.19 2.95", "Zn -3.74 -2.45 -1.09", "Te -3.38 0.25 3.22", "Zn 2.44 1.00 -3.93", "Zn 3.72 -2.49 -1.59"]}, "in_the_perfect_crystal": {"nearest_atoms": "4 Zn at 2.32 Å", "ang_off_its_site": 0.0, "host_atoms_that_moved_over_0.3_bonds": 0, "Lowdin_charge_e": -1.39, "moment_added_to_the_cell_muB": 0.0, "charge_correction_eV": 0.06, "atoms": ["P 0.00 0.00 0.00", "Zn 2.19 0.77 0.00", "Zn 0.00 -2.32 0.00", "Zn -1.09 0.77 1.90", "Zn -1.09 0.77 -1.90", "Te 1.22 -3.49 2.12", "Te 2.47 3.47 0.00", "Te -3.68 0.01 2.14", "Te 3.70 0.01 -2.12", "Te -3.68 0.01 -2.14", "Te -1.24 3.47 2.14", "Te -1.24 3.47 -2.15", "Te 3.70 0.01 2.12", "Te 1.22 -3.49 -2.12", "Te -2.45 -3.49 0.00", "Te -0.02 0.01 4.27", "Te -0.02 0.01 -4.27"]}}, "notes_on_the_results": {"doubts": ["r²SCAN's value is between the two unlike charges that HSE06 makes stable. Between its own stable charges it's -0.20 eV."]}, "run_times": ["r²SCAN relaxation of the host alone in the dipole's cell, with a search for lower electronic states, in our DFT code (576 atoms): 57 s on one H100.", "a search of a defect's sites and shapes, with the learned potential PET-MAD, 2 runs (576 atoms): 203 to 338 s each on 16 vCPUs (AMD EPYC 9755).", "r²SCAN relaxation of the defect in the dipole's cell, with a search for lower electronic states, in our DFT code, 33 runs (576 atoms): 54 to 407 s each on one H100.", "relaxations with a learned potential, and not DFT, 8 runs (576 atoms): 3 to 20 s each on one shared H100.", "r²SCAN relaxation of the host after the guest has left, in the dipole's cell, with a search for lower electronic states, in our DFT code, 8 runs (576 atoms): 59 to 95 s each on one H100.", "HSE06 single point of the defect in the dipole's cell, with a search for lower electronic states, in our DFT code, 4 runs (576 atoms): 127 to 135 s each on one H100.", "HSE06 single point of the host alone in the dipole's cell, with a search for lower electronic states, in our DFT code (576 atoms): 124 s on one H100.", "r²SCAN relaxation of carriers that the clean core traps, in the dipole's cell, with a search for lower electronic states, in our DFT code, 7 runs (576 atoms): 152 to 400 s each on one H100.", "HSE06 single point of carriers that the clean core traps, in the dipole's cell, with a search for lower electronic states, in our DFT code, 2 runs (576 atoms): 153 to 161 s each on one H100.", "dielectric-dependent r²SCAN hybrid single point of the defect in the dipole's cell, with a search for lower electronic states, in our DFT code (576 atoms): 188 s on one H100.", "dielectric-dependent r²SCAN hybrid single point of the host alone in the dipole's cell, with a search for lower electronic states, in our DFT code (576 atoms): 190 s on one H100.", "r²SCAN relaxation of the host alone in the perfect supercell, with a search for lower electronic states, in our DFT code (576 atoms): 49 s on one H100.", "r²SCAN relaxation of the defect in the perfect supercell, with a search for lower electronic states, in our DFT code, 5 runs (576 atoms): 55 to 156 s each on one H100.", "HSE06 single point of the defect in the perfect supercell, with a search for lower electronic states, in our DFT code (576 atoms): 136 s on one H100.", "HSE06 single point of the host alone in the perfect supercell, with a search for lower electronic states, in our DFT code (576 atoms): 127 s on one H100.", "dielectric-dependent r²SCAN hybrid single point of the defect in the perfect supercell, with a search for lower electronic states, in our DFT code (576 atoms): 195 s on one H100.", "dielectric-dependent r²SCAN hybrid single point of the host alone in the perfect supercell, with a search for lower electronic states, in our DFT code (576 atoms): 191 s on one H100."]}